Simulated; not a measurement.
{"material": "amorphous Si₈₆Mg₁₄ oxynitride with 20% N", "nominal_atomic_percent": {"Mg": 5.2, "N": 12.57, "O": 50.27, "Si": 31.96}, "how_its_cells_were_made": "The learned potential PET-MAD-S 1.6 cooled 6 melts of about 98 atoms (starting temperature 3500 to 4400 K) at 77 to 97 K/ps, with its pressure corrected to DFT's, to 45% of their starting temperature, and then to 300 K in a few ps. VASP, in r²SCAN+rVV10 without spin, then relaxed each glass's atoms and volume at 0 K. Springs kept the hot anions from pairing. So fast a quench leaves more disorder than a real glass has, and the composition may really crystallise or unmix.", "cell": "Number 3 of 6. One cell's values scatter about the glass's.", "atoms_in_the_cell": {"Mg": 5, "N": 12, "O": 49, "Si": 31}, "structure": {"method": "A learned potential's quench, last relaxed in r²SCAN+rVV10 by our DFT code.", "cubic_cell_side_angstrom": 10.645, "positions_angstrom": {"Mg": [[7.43, 8.48, 6.29], [10.62, 6.98, 5.43], [2.62, 6.98, 7.42], [1.8, 9.06, 10.52], [5.54, 5.38, 6.85]], "N": [[7.27, 2.33, 0.61], [8.65, 10.42, 10.32], [9.25, 5.71, 6.26], [8.08, 3.45, 8.9], [0.78, 0.22, 0.87], [8.89, 8.2, 8.02], [0.25, 1.52, 9.15], [2.6, 1.41, 2.89], [0.03, 9.27, 9.41], [7.45, 6.65, 2.6], [9.99, 0.31, 4.41], [6.67, 1.06, 8.85]], "O": [[2.14, 10.41, 5.02], [0.04, 4.04, 10.06], [6.54, 10.09, 6.6], [5.37, 1.85, 2.58], [9.89, 5.86, 1.89], [1.98, 9.33, 2.77], [10.62, 2.26, 2.62], [5.8, 8.43, 1.81], [4.52, 0.97, 7.3], [6.02, 0.05, 0.72], [1.76, 5.14, 2.21], [9.64, 2.88, 5.07], [9.16, 8.4, 5.12], [2.92, 8.18, 8.99], [9.95, 8.95, 2.58], [6.95, 6.59, 7.33], [8.01, 1.88, 3.19], [6.52, 2.63, 6.66], [0.83, 7.67, 7.06], [2.37, 3.18, 8.86], [1.79, 2.67, 0.69], [0.09, 10.04, 6.81], [1.11, 7.69, 0.99], [5.88, 7.94, 4.42], [3.79, 3.9, 3.11], [9.25, 5.8, 8.89], [2.01, 5.17, 6.98], [7.64, 9.5, 3.37], [4.33, 10.12, 3.01], [3.83, 6.49, 3.33], [7.99, 5.04, 0.44], [3.86, 9.3, 0.4], [0.88, 1.65, 6.36], [6.49, 4.08, 2.43], [8.27, 4.57, 4.08], [4.2, 6.75, 6.1], [10.38, 3.59, 7.58], [0.82, 7.21, 3.57], [8.58, 7.66, 0.23], [0.16, 5.01, 4.31], [5.19, 7.13, 10.02], [5.27, 9.43, 8.8], [4.27, 3.69, 7.03], [3.94, 5.4, 0.89], [3.79, 5.43, 8.77], [4.38, 2.11, 4.93], [5.78, 4.42, 9.97], [5.87, 5.43, 4.64], [8.9, 1.46, 7.26]], "Si": [[3.34, 5.24, 2.37], [0.47, 5.73, 2.9], [10.43, 1.96, 7.53], [4.91, 2.27, 6.44], [6.77, 8.17, 3.04], [8.56, 6.47, 7.58], [1.14, 2.84, 9.87], [9.55, 1.87, 3.79], [0.66, 0.25, 5.57], [9.01, 8.77, 9.75], [4.01, 2.33, 3.35], [5.75, 10.64, 7.84], [9.47, 4.51, 5.15], [0.79, 8.36, 2.35], [4.97, 9.77, 1.53], [7.19, 0.76, 10.47], [4.79, 6.72, 4.62], [9.2, 9.48, 3.92], [1.24, 1.57, 1.77], [2.94, 4.29, 7.86], [2.79, 10.47, 3.5], [4.69, 5.59, 10.14], [7.25, 3.81, 10.36], [9.62, 4.24, 8.86], [8.5, 6.36, 1.22], [4.34, 8.47, 9.66], [10.54, 8.77, 7.76], [7.56, 2.15, 7.88], [6.83, 2.48, 2.26], [10.41, 0.21, 10.18], [7.0, 5.22, 3.44]]}}, "density": {"method": "The volume that VASP's r²SCAN+rVV10 gave after the learned potential's quench.", "known_error": "It was 4% from the measured density (root mean square) in 45 oxide glasses and dense films.", "g_per_cm3": 2.68}, "thermal_conductivity": {"method": "Calculated by the harmonic theory of Allen and Feldman, in r²SCAN+rVV10 without spin, by our plane-wave PAW DFT code. That relaxed the cell's atoms again at its volume, to 0.003 eV/Å, and found its force constants by perturbation theory, at 500 eV and Γ. They were interpolated to 4×4×4 wavevectors, with the long-ranged forces of the Born charges. A mode's diffusivity sums its couplings to the others by the heat flux, and we gave that sum's delta function a Gaussian's standard deviation of 1.6 meV, which is four spacings of the lower half of the modes. The modes have Bose–Einstein statistics, and the structure is frozen at every temperature. Anharmonicity, the long free paths of sound waves, any electrons' heat and a film's interfaces are left out.", "known_error": "It usually reads low, and it failed its check on films. For about 55 bulk oxide glasses at room temperature, it gave a median 0.8 of the measured value, and 0.65 to 1.1 for eight in ten. About a quarter of those were measured as diffusivities, which we multiplied by our own heat capacities. For 19 oxide and nitride films the median was 0.8 too, but that range was 0.5 to 1.6, and it predicted the changes between one laboratory's films no better than assuming none. In–Zn and In–Ga–Zn oxides read 0.45 to 0.75, and no oxide of Hf or Zr could be checked. Other temperatures are nearly unchecked, and the cold values can be much lower still, as Si₃N₄'s was at 100 K.", "at_300_k_w_per_m_k": 1.1, "along_x_y_and_z_at_300_k_w_per_m_k": [1.08, 1.13, 1.09], "by_temperature_w_per_m_k": {"100 K": 0.483, "150 K": 0.718, "200 K": 0.886, "250 K": 1.01, "300 K": 1.1, "400 K": 1.22, "500 K": 1.3, "600 K": 1.35}}, "dielectric_response": {"method": "Perturbation theory in r²SCAN+rVV10 by our DFT code, on a shifted 2×2×2 mesh, with the ions' part from the harmonic modes at Γ. One soft mode can dominate that part in a cell.", "known_error": "These weren't themselves checked against measurements. In 356 oxide cells both constants were a median 2% above those of a method in VASP, whose static constant erred by about 25% against measured oxides. That one was 1.6 to 1.8 times too high for five of nine films with much La or Zr, and only 0.4 to 0.6 of the four highest measured constants, those of Nb₂O₅, SrTa₂O₆, LaLuO₃ and a bismuth borate.", "electronic_dielectric_constant": 2.68, "static_dielectric_constant": 6.08, "mean_born_charges_e": {"Mg": 2.05, "N": -2.09, "O": -1.74, "Si": 3.23}}, "run_times": ["r²SCAN+rVV10 relaxation, perturbation theory with a field and Allen–Feldman sums in our DFT code (97 atoms): 369 s on 16 vCPUs (AMD EPYC)."]}